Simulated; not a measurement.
{"formula": "NiPd2Cu", "space_group": "R-3m", "property": "relaxed structure and formation energy", "method": {"name": "r²SCAN", "program": "dft", "known_error": "On magnetic metals in our tests, it missed measured formation enthalpies by 0.08 eV per atom and volumes by 2% on average. Its competing phases and elements may have used any of our builds. Put on one zero, their energies agreed within 0.13 meV per atom in nine of ten, but about one magnetic run in fifty ended in another state."}, "notes": ["A learned potential took the relaxation's first steps, and DFT finished it. No distortion of lower symmetry was looked for, except any that an order of spins or orbitals brings, so the crystal may be unstable against one.", "The hull is built from a list of measured and predicted phases of these elements, in the same method. Most of those were relaxed by a learned potential and then loosely by DFT, which in a few left the potential's cell as it was.", "In our tests the cohesive energies of 22 transition metals missed by 0.4 eV per atom on average, and a compound carries its elements' errors in proportion.", "The states at the Fermi level are averaged over about 0.1 eV.", "The formation energy is relative to ferromagnetic fcc Ni, fcc Pd (ferromagnetic in r²SCAN, unlike the real metal; the moments lower that metal by about 10 meV per Pd atom) and fcc Cu.", "r²SCAN can give a metal moments that are too large, or that the real one lacks, and can choose the wrong order."], "structure": {"cell": {"a": 2.703, "c": 25.176}, "sites": [["Ni", "3a", 0, 0, 0], ["Pd", "6c", 0, 0, 0.251], ["Cu", "3b", 0, 0, 0.5]], "relaxed_in": "r²SCAN", "before_relaxation": {"source": "a calculated one from the Alexandria database", "space_group": "R-3m", "cell": {"a": 2.718, "c": 25.63}, "sites": [["Ni", "3a", 0, 0, 0], ["Pd", "6c", 0, 0, 0.2508], ["Cu", "3b", 0, 0, 0.5]]}}, "values": {"formation_energy_eV_per_atom": -0.01, "energy_above_hull_meV_per_atom": 59, "cohesive_energy_eV_per_atom": 4.2, "band_gap_eV": 0.0, "states_at_fermi_level_per_eV_per_atom": 0.73, "unenhanced_sommerfeld_coefficient_mJ_per_K2_per_mol_of_atoms": 1.72, "density_g_per_cm3": 10.48, "volume_Å3_per_atom": 13.27, "magnetic_order": "ferromagnetic", "kind_of_order_is_decided_in_this_method": true, "net_moment_μB_per_formula_unit": 1.33, "dimensions_of_bonding": 3, "is_polar": false, "nearest_neighbours_Å": {"Ni–Pd": 2.59, "Pd–Cu": 2.63}, "neighbours": {"Ni": "6 Pd at 2.59 Å and 6 Ni at 2.70 Å [cuboctahedron]", "Pd": "3 Ni at 2.59 Å, 3 Cu at 2.63 Å and 6 Pd at 2.70 Å [cuboctahedron]", "Cu": "6 Pd at 2.63 Å and 6 Cu at 2.70 Å [cuboctahedron]"}, "lowest_mixture_of_other_formulas": [{"formula": "PdCu", "space_group": "Pm-3m", "share_of_atoms": 0.5, "formation_energy_eV_per_atom": -0.124, "structure_is_from": "the Materials Project"}, {"formula": "NiPd3", "space_group": "P4/mmm", "share_of_atoms": 0.333, "formation_energy_eV_per_atom": -0.023, "structure_is_by_analogy": true}, {"formula": "Ni", "share_of_atoms": 0.167}], "energy_above_that_mixture_meV_per_atom": 59}, "notes_on_the_results": {"notes": ["Another structure of this formula, one built by analogy with a form of MnPd₂Cu, in space group Fm-3m, lies 14 meV per atom below the crystal. That structure has a formation energy of −0.024 eV per atom and 13.1 Å³ per atom, and is listed with 4 atoms in its primitive cell. On its own mesh of k-points, that structure's gap is zero in r²SCAN."]}, "run_times": {"relaxation_and_ground_state": ["The learned potential PET-OMat, first guess at the structure, which DFT may not use (4 atoms): 8 s on 4 vCPUs (AMD EPYC).", "r²SCAN single point, 6 runs: from 10 s (4 atoms, 1,024 k-points, light settings) to 35 s (8 atoms, 512 k-points, spin-polarised, light settings) on 4 vCPUs (Intel Xeon), summing to 2.1 min.", "r²SCAN single point, 6 runs (spin-polarised): from 7 s (8 atoms, 484 k-points, light settings) to 59 s (16 atoms, 256 k-points, light settings) on 16 vCPUs, summing to 3.0 min.", "r²SCAN relaxation (4 atoms, 784 k-points, spin-polarised, 5 steps): 25 s on 4 vCPUs (Intel Xeon).", "r²SCAN relaxation, 3 runs (spin-polarised): from 23 s (8 atoms, 2,700 k-points, 5 steps) to 56 s (4 atoms, 5,400 k-points, 6 steps) on 16 vCPUs, summing to 1.9 min.", "r²SCAN single point with band energies (4 atoms, 5,400 k-points, bands at 438 k-points, spin-polarised): 30 s on 16 vCPUs (Intel Xeon).", "Together these used 98 vCPU-minutes."]}}